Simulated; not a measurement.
{"property": "capture of carriers at a defect's level", "host": "monoclinic HfO₂", "formula": "HfO2", "space_group": "P2_1/c", "defect": "Nb on a site of Hf next to Sn on a site of Hf", "symbol": "Nb_Hf–Sn_Hf", "level": "(-1/-2)", "method": "Every value is calculated by DFT, and not measured, in our plane-wave PAW DFT code. Each is under its method's name: the screened hybrid HSE06; DD-r²SCAN, which is r²SCAN with a share of 1/ε∞ = 0.22 of unscreened exact exchange; the middle-range hybrid HISS; or plain r²SCAN, whose gap is too narrow. The cell has 144 sites, on r²SCAN's lattice, with one mean-value k-point and smooth cutoffs centred on 510 eV (HSE06 and HISS) and 540 eV (DD-r²SCAN and r²SCAN). Each charge's start came from a search of many sites, shapes and spins in r²SCAN and HSE06, on an earlier build. HSE06 relaxed those starts. To find two states that a downhill path joins, one charge's structure is then given the other charge and relaxed. Each method relaxed both states at those spins, and followed each along the line through the minima, with closed shells kept unpolarised. Lower electronic states were searched for at both minima's structures, and not at the other points. The points take a looser SCF tolerance than the default, which moved a test's energy by under 0.2 meV. Where the carrier leaves its orbital on the defect, the difference of the two curves is extended as a straight line. Levels have Kumagai and Oba's correction (Phys. Rev. B 89, 195205), and count from that method's own band edges. The ions beyond the cell are added, as a second vibration that a point charge displaces, to the relaxation energies, Huang–Rhys factors, light, barriers and cross-sections. Cross-sections follow Alkauskas, Yan and Van de Walle (Phys. Rev. B 90, 075202), on each method's anharmonic curves. All take HSE06's electron–phonon coupling with the bands within 26 meV of the edge, uncorrected for the cell's charge, and a point charge's Sommerfeld factor at HSE06's harmonic mean mass. That analysis is by our own code. There is no spin–orbit coupling, dispersion term, vibrational entropy or narrowing of the gap by vibrations.", "lab_check": {"result": "This kind missed most of the marks that were set before it was compared with measurements. Only its levels passed. The figures are HSE06's, mostly for Si, Ge and GaN, and no gate oxide or silicon nitride was checked.", "levels": "Passed in HSE06 and DD-r²SCAN, and missed in the other two. 55 of 57 were found, and missed by 0.13 eV on average (10% of the gap), and by up to 0.67. DD-r²SCAN's missed by 0.13, HISS's by 0.18 and r²SCAN's by 0.28. Differences within a host missed by 0.14 eV, which is 90% of their mean size, though those over 0.2 eV had the right sign in 93% of pairs. The only three in oxides (Ga₂O₃ and ZnO) were all about 0.4 eV too shallow (34 to 71% of their depth). HSE06's gaps of GaN and AlN are 8% too narrow, and the other hybrids' 5 to 16% too wide. Oxides' gaps may be further off.", "relaxation_energies": "Missed. 20 were too large by 0.17 eV on average (53% of the measured mean), as an offset and not a factor, and the other hybrids' were larger still. In GaN about 0.07 eV of that comes from how the measured ones are defined. Changes within a host were good to 28%, and those over 0.1 eV had the right sign in 96% of pairs. Ten phonon energies were 37% too low, largely as they leave out the ions beyond the cell.", "light": "Missed. All 16 energies were too low, by 0.45 eV on average (17%; DD-r²SCAN's missed by 12% and HISS's by 11%) and by up to 1.3 in ZnO, though changes over 0.2 eV within a host all had the right sign. Ten widths in GaN were within 11% on average, but their order was unreliable.", "cross_sections": "Missed badly. 30 of 44 got a value. The 16 that release under three times their relaxation energy were off by a median factor of 10, and by up to 10⁵. The other 14 were off by a median factor of about 6,000, and by up to 10¹⁰ or more, nearly all too low, as were all 7 at attractive centres.", "barriers": "Missed. The cross-sections' own had a value for only 11, which missed by 0.02 eV on average, or as much as their size. Of the 16 classical barriers on the curves, 8 were under 0.1 eV, and the rest were 0.12 to 2.3 eV. So a high barrier or a small cross-section here doesn't show that the real capture is slow."}, "known_error": "A random sample, of 69 levels of 25 defects, was repeated in HSE06 in a cell about twice as large, at one k-point. In gaps over 2 eV the levels moved by 0.3% of the gap on average, the relaxation energies by 1.5% of their mean and the barriers by 5% of theirs. In narrower gaps those were 1.3%, 7% and 27%, the last mostly in a few cases. Cross-sections typically moved under twofold, but at worst by over 10⁵ (in Ge). By the later, fuller set of those repeats, about one in nine distances between the minima, and one in seven Huang–Rhys factors, moved by 10% or more. Searching 26 crossings in all coordinates changed their barriers by about 20% of their mean, and lowered 5 by over 0.1 eV. In a small cell, VASP's HSE06 repeated 172 sums of the two relaxation energies to 0.3% of their mean in the wider gaps, and to 0.5% in the narrower. In one more it ended in another electronic state, and was 55% higher. A barrier that rests on an extended curve is rough. Searching 61 defects again, with three times the random moves, found a lower state at 7 of their 183 stable charges (4%).", "definitions": "Q is the mass-weighted distance along the straight line from the higher charge's minimum (x = 0) to the lower's (x = 1). A charge's relaxation energy is its energy at the other's structure above its own minimum. Its phonon energy is from the cell's curvature along Q about that minimum, and its Huang–Rhys factor counts the phonons in its relaxation. A barrier on the curves is the least classical energy at which the two states meet, with the carrier at its band's edge. Tunnelling or a crossing off the line can make a real activation energy far lower, and a repulsive centre's field adds to it. Marcus's is (released − λ)²/4λ, for the mean relaxation energy λ, where the two are within twofold. A capture is inverted if it releases more than the final charge's relaxation energy. Light's energies are vertical ones, between the level and that band's edge. They're given where they lie in the gap and both charges keep the carrier on the defect, and don't show that it glows. A width is at half height, for a Gaussian. It takes one vibration along the line for all those in the cell, and so is narrower than they would give wherever soft and stiff ones both take part. A cross-section is for direct capture by many phonons alone, into one final structure, and is the coefficient over √(3kT/m), with the density-of-states mass. It leaves out capture through excited or hydrogen-like states, other vibrations, Auger capture and light, so a real one can be far larger. The carrier is taken to be in its band, though many oxides trap holes by themselves. A host's atom between the sites, with an empty site beside it, has sometimes just swung aside by about 1 Å, with its bonds whole. A small v is a vacancy.", "notes_with_values_in_HSE06_unless_they_name_another_method": ["In this host HSE06 traps a hole with no defect, about 0.11 eV from its band's edge. So a defect binds one only by as much as its level is deeper than that.", "Some of these results are doubtful; see the notes after them."], "band_gap_eV": {"HSE06": 5.72, "DD-r²SCAN": 6.58, "HISS": 6.58, "r²SCAN": 4.59}, "level_above_valence_band_eV": {"HSE06": 4.63, "DD-r²SCAN": 5.4, "HISS": 5.6, "r²SCAN": 3.9}, "distance_between_the_minima_u½Å": {"HSE06": 3.74, "DD-r²SCAN": 3.98, "HISS": 4.07, "r²SCAN": 3.42}, "longest_move_of_an_atom_Å": {"HSE06": 0.41, "DD-r²SCAN": 0.43, "HISS": 0.44, "r²SCAN": 0.37}, "part_of_each_relaxation_energy_from_ions_beyond_the_cell_eV": 0.28, "states": [{"charge": -1, "net_spin_μB": 2, "structure_in_HSE06": "One Sn lies on a 7-fold site of Hf, with 7 O at 2.04 to 2.40 Å. One Nb lies on a 7-fold site of Hf, with 7 O at 2.10 to 2.27 Å. Those two atoms are 3.41 Å apart.", "relaxation_energy_eV": {"HSE06": 1.49, "DD-r²SCAN": 1.77, "HISS": 1.87, "r²SCAN": 1.34}, "phonon_energy_meV": {"HSE06": 51, "r²SCAN": 45}, "Huang_Rhys_factor": {"HSE06": 27.0, "r²SCAN": 27.0}}, {"charge": -2, "net_spin_μB": 1, "structure_in_HSE06": "One Sn lies on a 7-fold site of Hf, with 7 O at 2.12 to 2.60 Å. One Nb lies on a 7-fold site of Hf, with 7 O at 2.03 to 2.20 Å. Those two atoms are 3.44 Å apart.", "relaxation_is_a_rough_one_from_an_extended_curve_in": "HSE06 and r²SCAN", "relaxation_energy_eV": {"HSE06": 1.38, "r²SCAN": 1.11}, "phonon_energy_meV": {"HSE06": 41, "r²SCAN": 35}, "Huang_Rhys_factor": {"HSE06": 30.0, "r²SCAN": 27.0}}], "electron_capture": {"reaction": "Nb_Hf–Sn_Hf(-1) + e⁻ → Nb_Hf–Sn_Hf(-2)", "centre": "repulsive", "energy_released_eV": {"HSE06": 1.09, "DD-r²SCAN": 1.18, "HISS": 0.98, "r²SCAN": 0.69}, "barrier_rests_on_an_extended_curve_in": "HSE06 and r²SCAN", "barrier_on_the_curves_eV": {"HSE06": "0.0 to 0.2, by where the extension begins", "r²SCAN": 0.07}, "Marcus's_barrier_eV": {"HSE06": 0.02, "r²SCAN": 0.06}, "absorbed_light_that_frees_the_carrier_eV": {"HSE06": 2.58, "DD-r²SCAN": 2.95, "HISS": 2.85, "r²SCAN": 2.03}, "direct_multiphonon_cross_section_at_300_K_cm²": {"r²SCAN": 3.1e-17}, "in_HSE06": {"coupling_eV_per_u½Å": 0.028, "coupling_taken_at": "Nb_Hf–Sn_Hf(-2)", "Sommerfeld_factor_at_300_K": 0.009}}, "hole_capture": {"reaction": "Nb_Hf–Sn_Hf(-2) + h⁺ → Nb_Hf–Sn_Hf(-1)", "centre": "attractive", "energy_released_eV": {"HSE06": 4.63, "DD-r²SCAN": 5.4, "HISS": 5.6, "r²SCAN": 3.9}, "barrier_on_the_curves_eV": {"HSE06": "over 2.5"}, "Marcus's_barrier_eV": {"HSE06": 1.78, "r²SCAN": 1.45}, "emitted_light_eV": {"HSE06": 3.14, "DD-r²SCAN": 3.63, "HISS": 3.72, "r²SCAN": 2.55}, "its_width_at_0_K_eV": {"HSE06": 0.55, "r²SCAN": 0.54}, "doubts_on_the_cross_section": "In HSE06 the capture releases over three times its relaxation energy, where one vibration gives far too little, and other routes usually take over. An attractive centre often captures much faster through its hydrogen-like states.", "direct_multiphonon_cross_section_at_300_K_cm²": {"HSE06": "under 1e-24", "r²SCAN": "under 1e-24"}, "in_HSE06": {"coupling_eV_per_u½Å": 0.013, "coupling_taken_at": "Nb_Hf–Sn_Hf(-2)", "Sommerfeld_factor_at_300_K": 30.0}}, "agreement_between_methods": {"the_level_lies": {"in the gap's upper half": "HSE06, DD-r²SCAN, HISS and r²SCAN"}, "the_electron's_capture_is": {"not inverted": "HSE06 and r²SCAN"}, "the_hole's_capture_is": {"inverted": "HSE06 and r²SCAN"}}, "atoms_in_HSE06": {"orbital_that_takes_the_carrier": "By Löwdin's projections at x = 0.5 and one k-point, which can make like atoms differ, it has 52% on Sn1 (mostly s) and 6% on O5 (mostly p), and 2% on the half of the atoms that is furthest from the defect.", "bonds_and_near_distances_that_change_most_Å_from_-1_to_-2": ["O7–Sn1 2.139 → 2.581", "O5–Sn1 2.116 → 2.473", "O9–Sn1 2.215 → 2.545", "O5–Hf2 2.297 → 2.085", "O12–Sn1 2.397 → 2.603", "O7–Nb1 2.273 → 2.074"], "columns": "atom | place at x = 0, in Å from the defect's middle | move to x = 1, in Å | moments at x = 0 and 1, in μB | Bader charges likewise", "nearest_atoms": ["Sn1 | 0.25 1.09 -1.29 | 0.08 -0.02 -0.03 | 0.03 0.00 | 2.60 1.56", "Nb1 | -0.25 -1.09 1.29 | -0.02 0.01 0.02 | 1.48 0.77 | 2.14 2.53", "O1 | 1.97 2.16 -1.07 | 0.18 -0.04 0.04 | 0.00 0.00 | -1.35 -1.36", "O2 | 1.38 -0.42 -2.10 | 0.05 -0.16 -0.03 | 0.00 0.00 | -1.35 -1.35", "O3 | 1.00 0.43 0.53 | 0.03 -0.09 0.15 | 0.05 0.05 | -1.33 -1.32", "O4 | 1.51 -2.21 1.56 | -0.03 0.04 -0.01 | 0.03 0.02 | -1.34 -1.34", "O5 | -0.43 2.48 -2.73 | -0.13 0.22 -0.22 | 0.00 0.00 | -1.38 -1.39", "O6 | 0.53 -0.41 3.15 | -0.05 -0.05 0.01 | 0.03 0.01 | -1.34 -1.34", "O7 | -1.35 -0.02 -0.40 | -0.19 -0.24 0.27 | 0.02 0.01 | -1.38 -1.36", "O8 | -1.87 0.05 2.29 | 0.03 0.01 0.05 | 0.04 0.03 | -1.40 -1.39", "O9 | -0.86 2.62 -0.14 | -0.20 0.16 0.10 | 0.00 0.00 | -1.39 -1.38", "O10 | -0.87 -2.61 -0.21 | 0.05 0.00 0.05 | 0.04 0.02 | -1.40 -1.39", "O11 | -1.33 -2.68 2.47 | 0.03 0.04 -0.01 | 0.03 0.02 | -1.40 -1.39", "O12 | -0.95 -0.02 -3.04 | -0.09 -0.10 -0.14 | 0.00 0.00 | -1.39 -1.40", "Hf1 | -2.42 1.47 0.84 | -0.01 0.01 0.01 | 0.03 0.01 | 2.77 2.77", "Hf2 | 0.66 4.08 -3.96 | -0.03 -0.01 -0.01 | 0.00 0.00 | 2.77 2.76"]}, "curves_in_HSE06": {"columns": "x | Q in u½Å | the cell's energy in eV above its own minimum, of Nb_Hf–Sn_Hf(-1) | of Nb_Hf–Sn_Hf(-2). Brackets mark a point that the curve leaves out, as one charge's electrons are changing their state there or before it, and a dash one that wasn't obtained.", "points": ["-0.66 | -2.46 | 2.631 | –", "-0.50 | -1.87 | 1.423 | –", "-0.34 | -1.28 | 0.616 | –", "-0.22 | -0.83 | 0.245 | (1.568)", "0.00 | 0.00 | 0.000 | (1.081)", "0.25 | 0.94 | 0.218 | 0.587", "0.50 | 1.87 | 0.456 | 0.362", "0.75 | 2.81 | 0.657 | 0.164", "1.00 | 3.74 | 1.207 | 0.000", "1.25 | 4.66 | 2.103 | 0.186", "1.44 | 5.40 | 3.037 | 0.600", "1.68 | 6.27 | 4.380 | 1.393", "1.93 | 7.21 | 6.062 | 2.587"]}, "host_crystal": {"primitive_cell_Å": ["5.1136 0.0000 -0.0068", "0.0000 5.1816 0.0000", "-0.8647 0.0000 5.2237"], "supercell_matrix": [[-1, 2, -1], [1, 2, 1], [2, -1, -1]], "nearest_image_Å": 12.4, "means_over_directions_in_r²SCAN": {"optical_permittivity": 4.55, "static_permittivity": 17.6, "mean_longitudinal_optical_phonon_meV": 83}, "masses_of_one_band_and_valley_in_HSE06": {"electron": {"density_of_states": 1.6, "harmonic_mean": 1.3}, "hole": {"density_of_states": 3.1, "harmonic_mean": 2.7}}}, "notes_on_the_results": {"notes_with_values_in_HSE06_unless_they_name_another_method": ["Nb_Hf–Sn_Hf(-1) is never the lowest charge (a negative U), by at least 0.05 eV: 0 and -2 are equal at 4.52 eV from the valence band's edge.", "At the other charge's structure Nb_Hf–Sn_Hf(-1) has a lower electronic state than the one whose values are given: by 0.47 eV in r²SCAN (net spin 0 μB).", "This Nb_Hf–Sn_Hf(-2) lies 0.17 eV above the lowest that was found at that charge, and so is metastable. The level between the two charges' lowest states is at 4.46 eV from the valence band's edge.", "In DD-r²SCAN and HISS the two states didn't keep one localised orbital and their own minima along the line, so there are no curves."]}, "run_times": ["HSE06 relaxation and search for lower electronic states in our DFT code, 4 runs (144 atoms): 52 to 65 s each on one H100.", "HSE06 in our DFT code: both charges' relaxations, the points of both curves, and the searches for lower electronic states (144 atoms): 513 s on one H100.", "HSE06 relaxation of the perfect supercell, and band edges in the primitive cell, in our DFT code (144 atoms): 19 s on one H200.", "HSE06 electron–phonon couplings with the band edges in our DFT code (144 atoms): 261 s on one H100.", "DD-r²SCAN in our DFT code: both charges' relaxations, the points of both curves, and the searches for lower electronic states (144 atoms): 608 s on one H100.", "DD-r²SCAN relaxation of the perfect supercell, and band edges in the primitive cell, in our DFT code (144 atoms): 17 s on one H200.", "HISS in our DFT code: both charges' relaxations, the points of both curves, and the searches for lower electronic states (144 atoms): 504 s on one H100.", "HISS relaxation of the perfect supercell, and band edges in the primitive cell, in our DFT code (144 atoms): 49 s on one H200.", "r²SCAN in our DFT code: both charges' relaxations, the points of both curves, and the searches for lower electronic states (144 atoms): 1,745 s on 32 vCPUs (Intel Xeon 6975P-C).", "r²SCAN relaxation of the perfect supercell, and band edges in the primitive cell, in our DFT code (144 atoms): 20 s on 32 vCPUs (AMD EPYC)."]}